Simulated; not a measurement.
{"layers_of": "C6H6", "formula": "C6H6", "series": "Only the coverage changes.", "abbreviations": {"C6H6": "benzene, C6H6"}, "face": "Ru(0001)", "about": "Part of a network of reactions for the thermal atomic layer deposition of Ru on itself. The slab was cut from the crystal at rev-vdW-DF2's lattice (a = 2.711, c = 4.276 Å), and is 6.4 Å thick, with its lowest 50% of atoms held. In rev-vdW-DF2's tests of this slab with Cl, CO and an adatom, a finer k-mesh than the energies' moved an energy of adsorption by up to 0.01 eV (0.5%), a wider cell (where the site was the same) by 0.01 eV (0.6%), and more held layers by 0.07 eV (3.3%), where the percentages are of those energies' mean size.", "method": "Plane-wave PAW DFT in our DFT code. rev-vdW-DF2 made the structures and vibrations, from starts that learned potentials proposed, and r²SCAN+rVV10, optB88-vdW and RPBE are single points on those structures. optB88-vdW is close kin to rev-vdW-DF2, so their agreement shows little. RPBE has no dispersion, so it binds large fragments too weakly, to the slab and to each other. A star marks what is adsorbed. Energies are electronic, with no zero-point energy unless they say so. PET-MAD ran with D3 dispersion. The slab is Ru100, with its lowest 50 atoms held, in a cell of 1.59 nm² by 25 Å, with a dipole correction. Its k-mesh is 2×2 shifted for structures and 3×3 shifted for energies, which are extrapolated from a Gaussian smearing of 0.2 eV. Each energy had a search for lower electronic states. rev-vdW-DF2's also tested for a magnet, and the other methods have spin only where it found one. Each layer is the lowest that was found with every copy whole and touching the slab, and with no atom of the slab over about 1.8 Å from its site. It has to repeat with the cell, so an order that doesn't fit is missed. Copies may not come within bonding distance, of about 1.25 single bonds, except by metal, Si or B atoms, or as bare P. Nothing here tests a layer against breaking up, or against a compound of the film. The cell holds only a few copies, and some counts can't pack evenly in it. So where the binding jumps, and by how much, depends on the cell as well as on the ligand. ", "known_errors": ["Against 9 binding energies of H, O and small molecules on Ru, Rh and Ir, derived from measurements, the mean absolute error was 0.33 eV (29% of the mean size) in rev-vdW-DF2, 0.49 (43%) in r²SCAN+rVV10, 0.33 (29%) in optB88-vdW and 0.29 (25%) in RPBE. In rev-vdW-DF2, all of them were too strong. RPBE's error is mostly that of NH₃ and two alkanes, which it binds too weakly or not at all. In rev-vdW-DF2, 7 differences between them of over 0.2 eV (0.61 on average) were 25% off, and 100% had the right sign. So rev-vdW-DF2 missed our pass mark (0.2 eV and 25%, with differences under 50% off and 85% right in sign). Trends between faces are barely tested. No measured case had a halogen, a precursor or a large ligand, or was on Mo or a compound.", "Against the 7 densest layers seen in vacuum on Ru and Rh, the mean absolute error was 0.10 of a layer (17% of the mean size) in rev-vdW-DF2, 0.14 (23%) in r²SCAN+rVV10, 0.10 (17%) in optB88-vdW and 0.08 (14%) in RPBE. Ours end where one more molecule binds by under 30 kT, partly at assumed temperatures, and Cl's and Br's were 56% and 31% too dense in rev-vdW-DF2, though slow sticking may limit the measured ones. Against 2 measured falls of binding with coverage on Ru, the mean absolute error was 0.18 eV (41% of the mean size) in rev-vdW-DF2, 0.15 (34%) in r²SCAN+rVV10, 0.18 (40%) in optB88-vdW and 0.07 (16%) in RPBE. So rev-vdW-DF2 met our pass mark (20% in the layers, and 0.2 eV and 50% in the falls). No measured case was of a large ligand, or on Mo or a compound.", "For 42 random fragments and faces, a search twice as long from another seed differed by 0.010 eV a copy on average over 216 counts (4% of their mean change with coverage), and 0.24 at worst, where no atom of the slab had moved by over 0.8 Å. Where one had, it was 0.037 eV a copy on average over 69 counts (11% of their mean change with coverage), and 0.23 at worst.", "In 54 random cases with no spin in the narrower cells, VASP's r²SCAN+rVV10 gave the changes in a copy's mean energy with coverage within 0.011 eV of this program's on average (2.4% of their mean size), and 0.05 eV at worst."], "search": "At each count the learned potential PET-MAD began 80 to 96 relaxations, of ordered and random arrangements and of changes to the lowest. Another learned potential also ranked the lowest, with short anneals. DFT relaxed up to 5 of each count, and a lower one may exist.", "reaction": "C6H6(g) → C6H6*", "how_to_read": "A further copy's energy is the mean for those added since the row before. Structures have z from the clean slab's highest atom, and leave out H. Distances between copies leave out H.", "clean_face_in_rev-vdW-DF2": {"sides_Å": [[13.55, 0.0], [-6.78, 11.74]], "repeats_of_its_smallest_cell": 25, "work_function_eV": 5.29, "highest_atoms_Å": "Ru 0.00 1.57 -2.07; Ru -1.36 3.91 -2.07; Ru -2.71 6.26 -2.07; Ru -4.07 8.61 -2.07; Ru -5.42 10.96 -2.07; Ru 2.71 1.57 -2.07; Ru 1.35 3.91 -2.07; Ru 0.00 6.26 -2.07; Ru -1.36 8.61 -2.07; Ru -2.71 10.96 -2.07; Ru 5.42 1.57 -2.07; Ru 4.06 3.91 -2.07; Ru 2.71 6.26 -2.07; Ru 1.35 8.61 -2.07; Ru 0.00 10.96 -2.07; Ru 8.13 1.57 -2.07; Ru 6.78 3.91 -2.07; Ru 5.42 6.26 -2.07; Ru 4.06 8.61 -2.07; Ru 2.71 10.96 -2.07; Ru 10.84 1.57 -2.07; Ru 9.49 3.91 -2.07; Ru 8.13 6.26 -2.07; Ru 6.77 8.61 -2.07; Ru 5.42 10.96 -2.07; Ru 1.35 0.78 0.00; Ru 0.00 3.13 0.00; Ru -1.36 5.48 0.00; Ru -2.71 7.83 0.00; Ru -4.07 10.17 0.00; Ru 4.06 0.78 0.00; Ru 2.71 3.13 0.00; Ru 1.35 5.48 0.00; Ru 0.00 7.83 0.00; Ru -1.36 10.17 0.00; Ru 6.78 0.78 0.00; Ru 5.42 3.13 0.00; Ru 4.06 5.48 0.00; Ru 2.71 7.83 0.00; Ru 1.35 10.17 0.00; Ru 9.49 0.78 0.00; Ru 8.13 3.13 0.00; Ru 6.78 5.48 0.00; Ru 5.42 7.83 0.00; Ru 4.06 10.17 0.00; Ru 12.20 0.78 0.00; Ru 10.84 3.13 0.00; Ru 9.49 5.48 0.00; Ru 8.13 7.83 0.00; Ru 6.78 10.17 0.00"}, "layers": [{"copies": 1, "per_nm²": 0.6, "each_further_copy_eV": {"rev-vdW-DF2": -2.46, "r²SCAN+rVV10": -2.84, "optB88-vdW": -2.22, "RPBE": -0.65, "range": "2.19 eV, 107% of their mean size (0.62 eV without RPBE)", "signs": "agree"}, "in_rev-vdW-DF2": {"copies_by_their_bonds": {"C to 1 Ru (×3)": 1}, "bonds_to_the_slab_Å": {"C–Ru": "2.16"}, "mean_bader_charge_e": -0.31, "work_function_eV": 4.62, "largest_move_of_a_slab_atom_Å": 0.05, "structure_Å": "C -1.36 0.67 2.18; C -0.12 -0.06 2.12; C -0.09 -1.50 2.18; C -1.35 -2.22 2.12; C -2.61 -1.51 2.18; C -2.60 -0.07 2.12"}}, {"copies": 2, "per_nm²": 1.3, "each_further_copy_eV": {"rev-vdW-DF2": -2.17, "r²SCAN+rVV10": -2.52, "optB88-vdW": -1.97, "RPBE": -0.37, "range": "2.15 eV, 122% of their mean size (0.55 eV without RPBE)", "signs": "agree"}, "mean_of_all_copies_eV": {"rev-vdW-DF2": -2.32, "r²SCAN+rVV10": -2.68, "optB88-vdW": -2.1, "RPBE": -0.51}, "in_rev-vdW-DF2": {"copies_by_their_bonds": {"C to 1 Ru (×4)": 1, "C to 1 Ru (×6)": 1}, "bonds_to_the_slab_Å": {"C–Ru": "2.15 to 2.54"}, "to_the_nearest_other_copy_Å": "3.82", "mean_bader_charge_e": -0.4, "work_function_eV": 4.13, "largest_move_of_a_slab_atom_Å": 0.11, "structure_Å": "C -1.48 11.77 2.11; C -2.72 12.50 2.19; C -3.96 11.77 2.11; C -3.98 10.33 2.19; C -2.72 9.62 2.15; C -1.46 10.32 2.18; C -1.99 3.37 2.17; C -1.26 4.64 2.17; C -1.98 5.88 2.19; C -3.44 5.88 2.19; C -4.16 4.64 2.17; C -3.42 3.37 2.17"}}, {"copies": 3, "per_nm²": 1.9, "each_further_copy_eV": {"rev-vdW-DF2": -2.0, "r²SCAN+rVV10": -2.29, "optB88-vdW": -1.88, "RPBE": -0.32, "range": "1.97 eV, 121% of their mean size (0.41 eV without RPBE)", "signs": "agree"}, "mean_of_all_copies_eV": {"rev-vdW-DF2": -2.21, "r²SCAN+rVV10": -2.55, "optB88-vdW": -2.02, "RPBE": -0.45}, "in_rev-vdW-DF2": {"copies_by_their_bonds": {"C to 1 Ru (×6)": 3}, "bonds_to_the_slab_Å": {"C–Ru": "2.22 to 2.27"}, "to_the_nearest_other_copy_Å": "3.88 to 4.54", "mean_bader_charge_e": -0.46, "work_function_eV": 3.77, "largest_move_of_a_slab_atom_Å": 0.12, "structure_Å": "C 7.46 5.83 2.19; C 8.17 7.11 2.19; C 7.43 8.33 2.17; C 5.97 8.31 2.17; C 5.28 7.05 2.17; C 6.03 5.80 2.18; C -2.11 12.97 2.19; C -2.80 11.71 2.19; C -2.04 10.46 2.19; C -0.61 10.49 2.18; C 0.10 11.77 2.19; C -0.64 13.00 2.18; C -2.03 5.13 2.22; C -0.60 5.15 2.20; C 0.14 3.89 2.20; C -0.55 2.65 2.20; C -2.01 2.63 2.20; C -2.74 3.85 2.22"}}, {"copies": 4, "per_nm²": 2.5, "each_further_copy_eV": {"rev-vdW-DF2": -1.68, "r²SCAN+rVV10": -1.91, "optB88-vdW": -1.46, "RPBE": 0.7, "range": "2.61 eV, 182% of their mean size (0.45 eV without RPBE)", "signs": "differ, but only by RPBE's"}, "mean_of_all_copies_eV": {"rev-vdW-DF2": -2.08, "r²SCAN+rVV10": -2.39, "optB88-vdW": -1.88, "RPBE": -0.16}, "in_rev-vdW-DF2": {"copies_by_their_bonds": {"C to 1 Ru (×6)": 4}, "bonds_to_the_slab_Å": {"C–Ru": "2.20 to 2.29"}, "to_the_nearest_other_copy_Å": "3.55 to 3.56", "mean_bader_charge_e": -0.54, "work_function_eV": 3.68, "largest_move_of_a_slab_atom_Å": 0.11, "structure_Å": "C -0.03 7.09 2.13; C -1.29 6.34 2.15; C -1.33 4.91 2.18; C -0.11 4.09 2.13; C 1.15 4.83 2.16; C 1.18 6.26 2.15; C 7.35 7.23 2.13; C 6.08 7.95 2.17; C 4.83 7.27 2.15; C 4.72 5.80 2.13; C 6.00 5.09 2.15; C 7.26 5.77 2.18; C 3.45 10.57 2.13; C 2.13 9.93 2.15; C 0.92 10.67 2.17; C 0.90 12.13 2.13; C 2.22 12.78 2.18; C 3.43 12.03 2.15; C 3.52 1.20 2.17; C 2.06 1.29 2.17; C 1.27 0.09 2.18; C 1.92 -1.21 2.17; C 3.35 -1.30 2.17; C 4.16 -0.08 2.17"}}], "denser_layers": "With 5 copies DFT's relaxations left no such layer: a copy broke up (1 start). So the last row is where the search ended, and a real layer may saturate before or after it.", "whether_the_methods_agree_on_further_copies": {"margin_eV": 0.05, "on_each_member's_sign": {"agree": 3, "disagree": 1}, "on_each_pair's_order": {"agree": 6, "disagree": 0}}, "run_times": ["a search for a fragment's layers with the learned potential PET-MAD (160 atoms): 1,648 s on 16 vCPUs (AMD EPYC).", "anneals by molecular dynamics, and relaxations with a learned potential, and not DFT, 5 runs (112 to 160 atoms): 93 to 159 s each on one shared H100.", "relaxations with a learned potential, and not DFT, 5 runs (112 to 160 atoms): 1 to 3 s each on one shared H100.", "rev-vdW-DF2 relaxation of a slab in our DFT code, 20 runs (100 to 160 atoms): 71 to 828 s each on 16 vCPUs (AMD EPYC).", "rev-vdW-DF2 single point on a slab in our DFT code, with a search for lower electronic states, 6 runs (100 to 148 atoms): 47 to 963 s each on 16 vCPUs (AMD EPYC).", "r²SCAN+rVV10 single point on a slab in our DFT code, with a search for lower electronic states, 5 runs (100 to 148 atoms): 266 to 500 s each on 16 vCPUs (AMD EPYC).", "optB88-vdW single point on a slab in our DFT code, with a search for lower electronic states, 5 runs (100 to 148 atoms): 78 to 124 s each on 16 vCPUs (AMD EPYC).", "RPBE single point on a slab in our DFT code, with a search for lower electronic states, 5 runs (100 to 148 atoms): 54 to 86 s each on 16 vCPUs (AMD EPYC)."]}